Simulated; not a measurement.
{"formula": "Mg3Rh2P2", "space_group": "Pbcm", "property": "band gap", "method": {"name": "HSE06, without phonons or spin–orbit coupling", "program": "dft", "known_error": "In our tests HSE06 closed several narrow gaps, of up to 0.3 eV, and an optical one of 0.75 eV. A zero can also be false where the real crystal has a lower symmetry."}, "values": {"band_gap_eV": 0.0}, "structure": {"cell": {"a": 5.231, "b": 7.356, "c": 11.834}, "sites": [["Mg", "4d", 0.1276, 0.237, 0.25], ["Mg", "8e", 0.3676, 0.6125, 0.6076], ["Rh", "8e", 0.152, 0.5243, 0.091], ["P", "4c", 0.0897, 0.25, 0], ["P", "4d", 0.3936, 0.6109, 0.25]], "relaxed_in": "r²SCAN", "starting_structure": "a guess, made by putting other elements into another crystal's structure, and relaxing or resizing it with learned potentials"}, "ground_state": {"method": "r²SCAN", "program": "dft", "energy_above_hull_meV_per_atom": 20, "band_gap_eV": 0.0, "magnetic_order": "none"}, "run_times": {"this_property": ["HSE06 single point with band energies (28 atoms, 40 k-points, bands at 12 k-points): 2.0 min on 32 vCPUs (Intel Xeon)."]}}